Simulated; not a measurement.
{"formula": "LaYGeCl2", "space_group": "P3m1", "property": "one free layer's structure and bands, and the energy to peel it off the crystal", "method": {"name": "r²SCAN+rVV10, with HSE06 for the gap that is marked so", "program": "dft", "known_error": "In our tests its exfoliation energies lay within the wide scatter of measurements for three crystals and 35% under the one measurement for a fourth, the gaps of 11 monolayers were on average a fifth narrower than tunnelling spectra give on a substrate (which itself narrows them), and the ionisation energies of three dichalcogenides were within 0.15 eV of the usual values on a substrate, so that with the narrow gaps their affinities came out 0.4 to 0.6 eV too large, while wide-gap BN's ionisation energy was 1.5 eV too small. Those tests were all without HSE06."}, "notes": ["The layer is polar, so its ionisation energies and affinities are for its lower face and then its upper one, by the heights in its structure.", "The layer's values leave out spin–orbit coupling.", "The shortest contact between the crystal's layers is Cl–Cl.", "The layer was relaxed with about 14 Å of vacuum between its images, keeping its symmetry, and wasn't tested for distortions or unstable vibrations. Its cell is converged to about 0.3% by its stress, with any steps made between relaxations in fixed cells.", "The space group and the ground state are the bulk crystal's, as are the sizes of the errors in the later notes, though their warnings about the method hold for the layer too."], "caution": "Some of these results are doubtful; see the notes after them.", "structure": {"free_layer": {"layer_group_in_its_standard_setting": "p3m1", "cell": {"a": 4.209, "b": 4.209, "gamma": 120.0}, "columns": ["element", "x", "y", "height_Å"], "atoms": [["La", 0.3333, 0.6667, -1.583], ["Y", 0.0, 0.0, 1.751], ["Ge", 0.6667, 0.3333, 0.163], ["Cl", 0.0, 0.0, -3.242], ["Cl", 0.3333, 0.6667, 3.242]], "relaxed_in": "r²SCAN+rVV10"}, "bulk_crystal": {"cell": {"a": 4.235, "c": 9.03}, "sites": [["La", "1a", 0, 0, 0], ["Y", "1b", "1/3", "2/3", 0.3674], ["Ge", "1c", "2/3", "1/3", 0.1917], ["Cl", "1a", 0, 0, 0.5276], ["Cl", "1b", "1/3", "2/3", 0.8193]], "relaxed_in": "r²SCAN+rVV10", "starting_structure": "a calculated one from the Open Quantum Materials Database"}}, "values": {"exfoliation_energy_meV_per_Å2": 14.1, "exfoliation_energy_meV_per_atom": 44, "layer_band_gap_eV": 0.52, "layer_gap_is_direct": false, "layer_least_direct_gap_eV": 0.78, "layer_valence_top_at": "Γ", "layer_conduction_bottom_at": "M", "layer_band_gap_hse06_eV": 0.69, "layer_ionisation_energy_eV": [4.66, 4.5], "layer_electron_affinity_eV": [4.14, 3.97], "layer_step_in_vacuum_level_eV": 0.16, "layer_magnetic_order": "none", "layer_thickness_between_outermost_nuclei_Å": 6.48, "layer_strain_when_freed_percent": -0.6, "layer_spacing_in_the_crystal_Å": 9.03, "shortest_contact_between_layers_Å": 3.59}, "ground_state": {"method": "r²SCAN+rVV10", "program": "dft", "energy_above_hull_meV_per_atom": 49, "magnetic_order": "none"}, "notes_on_the_results": {"notes": ["Where the edges lie is less sure than the gap, since other valleys may come close.", "In HSE06, by the DFT code, at the same positions and without spin–orbit coupling or a dipole correction, the layer's gap is 0.69 eV, indirect by 0.32 eV. The crystal's gap in HSE06 is 0.61 eV.", "The remaining notes are on the crystal's structure and ground state.", "In r²SCAN+rVV10, a gap as narrow as this crystal's is often half the real one, or less."]}, "run_times": {"this_property": ["r²SCAN+rVV10 single point, 7 runs (5 atoms): from 11 s (64 k-points, cell with vacuum) to 42 s (256 k-points) on 4 vCPUs (Intel Xeon), summing to 2.5 min.", "r²SCAN+rVV10 relaxation in a fixed cell, 3 runs (5 atoms, 64 k-points, cell with vacuum): from 15 s to 29 s (both of those: 5 steps) on 4 vCPUs (Intel Xeon), summing to 63 s.", "r²SCAN+rVV10 single point with band energies, 2 runs (5 atoms, 64 k-points, cell with vacuum): 24 s (bands at 33 k-points) and 37 s (bands at 71 k-points) on 4 vCPUs (Intel Xeon).", "HSE06 single point with band energies, 2 runs (5 atoms): 18 s (144 k-points, bands at 1 k-point) and 50 s (98 k-points, bands at 2 k-points, cell with vacuum) on 16 vCPUs (Intel Xeon).", "Together these used 36 vCPU-minutes."]}}